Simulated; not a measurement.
{"stack_from_the_bottom_up": "Ru(0001) | Nb-terminated Nb3Al(001)", "subject": "The electrical resistance and the adhesion of a clean, sharp join of two conductors, as at the floor of a via in a chip's wiring.", "series": ["Sharp joins with Ru(0001) (what changes is the other conductor, and with it the match of the lattices)", "Sharp joins with Nb-terminated Nb3Al(001) (what changes is the other conductor, and with it the match of the lattices)"], "method": {"structure": "Plane-wave PAW r²SCAN in our DFT code, at 0 K, with a smooth cutoff centred on 450 eV and no spin–orbit coupling. The slab has 145 atoms and 108 Å², with vacuum beyond it and a dipole correction. Its crystals share one plane lattice, at which each bulk was relaxed along the normal. Each lead's outer planes keep that bulk's spacing, and the upper ones move as one block. The rest was relaxed with 8 k-points in the plane and 0.2 eV of Gaussian smearing, without spin.", "search": "The learned potentials PET-MAD-XS and PET-MAD proposed forms, in 720 relaxations and short anneals. Those varied each crystal's translation and twin, and the number of each lead's atoms at its face (by whole formula units), which come from or go to its bulk. 2 of 2 independent searches ended within 0.01 J/m² of PET-MAD's lowest. r²SCAN relaxed 5 forms, and the lowest that kept both leads' crystals whole is given. The faces, their terminations and orientation, and the repeat were chosen, and not searched. Each material's atoms were kept near their own face, so deeper mixing and reaction weren't tried.", "resistance": "Landauer transmission at zero bias between two semi-infinite perfect crystals, from plane-wave PAW DFT in our DFT code, in r²SCAN, PBEsol and LAK (the meta-GGA of Lebeda, Aschebrock and Kümmel), all on one structure. The junction's potential comes from a slab of 326 atoms, with about 15 Å or more of each crystal, k-points that span 38 Å or more, a Gaussian smearing of 0.1 eV and no search for lower electronic states. Each crystal's potential comes from a bulk run of its own. The plane waves fade out smoothly around 450 eV in r²SCAN, 360 eV in PBEsol and 570 eV in LAK. The conductance per area, G, is averaged over the electrons' energies at 300 K, with the atoms at rest, and is summed over 58 inequivalent k-points in r²SCAN, on a fixed mesh of 14×8. With G₁ and G₂ the perfect crystals' ballistic conductances, the specific resistance is 1/G − (1/G₁ + 1/G₂)/2, a formula that takes the arriving electrons' directions to be randomised. 1 fΩ m² is 10⁻¹⁵ Ω m².", "adhesion": "The work of adhesion parts two materials. A bare lead is left with a perfect, pure face, for which any atoms come from or go to its bulk. Each half keeps the stack's plane lattice, and was shaken and relaxed by r²SCAN, with no search for reconstructions. The energies are single points with 18 k-points and 0.15 eV of smearing, extrapolated to none, each with a search for lower electronic states, which tries other magnetic orders in r²SCAN only. PBEsol and RPBE use r²SCAN's structures, scaled evenly to their own mean volume of the two leads."}, "checks_and_errors": {"resistance": "This method missed its lab check. On sharp joins of 27 pairs of elemental metals, the main method differed from the resistances measured in cold, mostly sputtered multilayers by a factor of 1.8 on average, with 16 too high, and several off by over threefold. A magnet counted by a quarter of the sum of its two spins' resistances. Without the 4 pairs that mix most in those samples the mean factor was 1.6. Where two pairs' measurements differ by over 75%, it ordered them rightly 83% of the time. Through a layer of h-BN it was many orders of magnitude under the one measurement, whose transferred sheet may not have been in clean contact. We found no usable measurement for a conducting liner, a residue or a compound's join. As a second code, SIESTA with TBtrans repeated 88 of our smaller junctions in PBEsol, on the same structures and by the same formula. Of those, 53 had a liner or residue, and 81 were drawn at random. It gave no result on 2 more. It hadn't finished 2 more. Our DFT code's whole resistance differed from SIESTA's by a median 1.9%, and by at most 17%.", "adhesion": "Works of adhesion missed our lab check, on 12 similar pairs, nearly all with Cu. Clean cells at 0 K differed from the measurements, most of which were made hot, by 99% of their size on average (10 too high).", "our_tests_of_these_stacks": "In 12 stacks, longer leads with refined k-points moved the resistance by under 4%, but by 9% through graphene. In eight, denser k-points moved the work by under 1%. Relaxing 4 Å more of each lead moved the work by up to 3%, and the resistance by up to 4% in six joins and by 5, 9 and 21% through three crystalline films. In 12 joins drawn at random, a search of twice the effort from another seed found a form over 0.01 J/m² lower once, by 0.02 J/m². Another orientation can change both values far more. ", "limits": "A real join is often rough, mixed or contaminated. A small repeat has no widely spaced misfit dislocations, and fixes the crystals' orientation and strain."}, "layers_in_r²SCAN": {"lower Ru": {"crystal": "hcp", "surface_cells": 17, "principal_strains_in_the_plane_percent": [1.5, -1.5], "strain_along_the_normal_percent": 0.0}, "upper Nb3Al": {"crystal": "A15", "surface_cells": 4, "principal_strains_in_the_plane_percent": [1.6, -1.5], "strain_along_the_normal_percent": 0.0, "least_angle_between_its_closest_rows_and_those_of_the_crystal_below_deg": 7}, "atoms_added_to_the_lower_and_the_upper_lead's_perfect_face": [-4, 0]}, "resistance": {"by_method": {"r²SCAN": {"specific_resistance_fOhm_m2": 1.61, "conductance_per_fOhm_m2": 0.3896, "perfect_crystal's_ballistic_conductance_per_fOhm_m2": {"lower Ru": 1.69, "upper Nb3Al": 0.759}, "percent_of_channels_reflected": {"lower Ru": 76.9, "upper Nb3Al": 48.7}, "percent_that_must_reflect_for_want_of_a_channel_at_the_same_wavevector_of_this_cell": {"lower Ru": 55.0, "upper Nb3Al": 0.0}, "change_in_the_resistance_on_every_other_k_point_percent": 0.9}, "PBEsol": {"specific_resistance_fOhm_m2": 1.58, "conductance_per_fOhm_m2": 0.3953, "perfect_crystal's_ballistic_conductance_per_fOhm_m2": {"lower Ru": 1.68, "upper Nb3Al": 0.772}, "percent_of_channels_reflected": {"lower Ru": 76.5, "upper Nb3Al": 48.8}, "percent_that_must_reflect_for_want_of_a_channel_at_the_same_wavevector_of_this_cell": {"lower Ru": 54.0, "upper Nb3Al": 1.0}, "change_in_the_resistance_on_every_other_k_point_percent": -0.2}, "LAK": {"specific_resistance_fOhm_m2": 1.6, "conductance_per_fOhm_m2": 0.3928, "perfect_crystal's_ballistic_conductance_per_fOhm_m2": {"lower Ru": 1.7, "upper Nb3Al": 0.77}, "percent_of_channels_reflected": {"lower Ru": 76.9, "upper Nb3Al": 49.0}, "percent_that_must_reflect_for_want_of_a_channel_at_the_same_wavevector_of_this_cell": {"lower Ru": 55.0, "upper Nb3Al": 0.0}, "change_in_the_resistance_on_every_other_k_point_percent": 0.2}}, "range_across_methods_as_percent_of_their_mean": 1.8, "what_it_adds_to_a_via_of_10_by_10_nm_in_r²SCAN_ohm": 16.1, "specific_resistance_if_the_join_scattered_every_electron_at_random_from_r²SCAN's_leads_fOhm_m2": 0.954}, "adhesion": {"lower Ru | upper Nb3Al": {"work_of_adhesion_J_m2": {"r²SCAN": 5.34, "PBEsol": 5.56, "RPBE": 4.59}, "work_functions_of_the_parted_faces_in_r²SCAN_eV": {"lower half": 4.96, "upper half": 3.64}}}, "other_low_forms": [{"r²SCAN_energy_over_the_given_form_J_m2": 0.004, "r²SCAN_specific_resistance_fOhm_m2": 1.62, "doubts": ["Some of these results are doubtful; see the notes after them."], "notes_on_the_results": {"doubts": ["In r²SCAN: a crystal's potential in the slab strays from its bulk's by over 0.15 eV somewhere, so the slab may be too short."]}}], "with_copper_for_comparison": {"Cu(111) | Ru(0001)": {"specific_resistance_fOhm_m2": {"r²SCAN": 1.05, "PBEsol": 1.06, "LAK": 1.04}, "work_of_adhesion_J_m2": {"r²SCAN": 3.33, "PBEsol": 3.56, "RPBE": 2.57}}, "Cu(111) | Nb-terminated Nb3Al(001)": {"specific_resistance_fOhm_m2": {"r²SCAN": 1.29, "PBEsol": 1.27, "LAK": 1.3}, "work_of_adhesion_J_m2": {"r²SCAN": 3.32, "PBEsol": 3.55, "RPBE": 2.66}}}, "bonds_and_charges_in_r²SCAN": {"lower Ru | upper Nb3Al": {"spacing_of_the_two_first_layers_A": 0.42, "their_ranges_of_heights_A": [0.16, 0.35], "pairs_of_the_two_materials": {"Ru-Al": {"shortest_A": 2.57, "within_3.19_A": {"per_nm2": 8.4, "mean_A": 2.71}}, "Ru-Nb": {"shortest_A": 2.52, "within_3.48_A": {"per_nm2": 54.8, "mean_A": 2.84}}}, "atoms_at_the_interface": {"lower Ru": {"Ru": {"atoms": 13, "mean_bader_charge_e": -0.63, "mean_hirshfeld_moment_muB": 0.0}}, "upper Nb3Al": {"Nb": {"atoms": 4, "mean_bader_charge_e": 1.11, "mean_hirshfeld_moment_muB": 0.0}}}}, "the leads' deeper relaxed planes": {"lower Ru": {"Ru": {"atoms": 34, "mean_bader_charge_e": -0.02, "mean_hirshfeld_moment_muB": 0.0}}, "upper Nb3Al": {"Al": {"atoms": 8, "mean_bader_charge_e": 0.05, "mean_hirshfeld_moment_muB": 0.0}, "Nb": {"atoms": 24, "mean_bader_charge_e": 0.18, "mean_hirshfeld_moment_muB": 0.0}}}, "net_bader_charge_e_per_nm2": {"lower Ru": -8.4, "upper Nb3Al": 8.4}}, "notes": ["The first layers of the lower Ru and the upper Nb3Al interlock, with mean heights under 0.5 Å apart, so that interface has one mixed layer.", "In r²SCAN, PBEsol and LAK: a crystal's potential in the slab strays from its bulk's by over 0.15 eV somewhere, so the slab may be too short.", "r²SCAN found moments of up to 0.4 μB in the stack and 0.9 μB in the upper half, counting the slab's far faces. The other methods' single points lost them, so those moments may be an artefact of r²SCAN."], "structure": {"about": "The relaxed slab. Its first 34 atoms and its next 28 are perfect crystal, which the lower and the upper lead continue.", "cell_A": [[7.2432, 0.0, 0.0], [-0.2555, 14.8555, 0.0], [0.0, 0.0, 33.0]], "atoms_A": [["Ru", -0.005, 0.0, 8.631], ["Ru", 6.767, 2.622, 8.631], ["Ru", 6.295, 5.243, 8.631], ["Ru", 5.824, 7.865, 8.631], ["Ru", 5.353, 10.487, 8.631], ["Ru", 4.882, 13.108, 8.631], ["Ru", 4.666, 0.874, 8.631], ["Ru", 4.195, 3.496, 8.631], ["Ru", 3.724, 6.117, 8.631], ["Ru", 3.253, 8.739, 8.631], ["Ru", 2.782, 11.36, 8.631], ["Ru", 2.31, 13.982, 8.631], ["Ru", 2.095, 1.748, 8.631], ["Ru", 1.624, 4.37, 8.631], ["Ru", 1.152, 6.991, 8.631], ["Ru", 0.681, 9.613, 8.631], ["Ru", 0.21, 12.234, 8.631], ["Ru", 0.764, 13.69, 6.5], ["Ru", 0.549, 1.456, 6.5], ["Ru", 0.077, 4.078, 6.5], ["Ru", 6.849, 6.699, 6.5], ["Ru", 6.378, 9.321, 6.5], ["Ru", 5.907, 11.942, 6.5], ["Ru", 5.436, 14.564, 6.5], ["Ru", 5.22, 2.33, 6.5], ["Ru", 4.749, 4.952, 6.5], ["Ru", 4.278, 7.573, 6.5], ["Ru", 3.807, 10.195, 6.5], ["Ru", 3.336, 12.816, 6.5], ["Ru", 3.12, 0.582, 6.5], ["Ru", 2.649, 3.204, 6.5], ["Ru", 2.178, 5.825, 6.5], ["Ru", 1.706, 8.447, 6.5], ["Ru", 1.235, 11.068, 6.5], ["Al", 4.244, 13.753, 22.427], ["Al", 0.814, 2.611, 22.427], ["Al", 4.372, 6.325, 22.427], ["Al", 0.686, 10.039, 22.427], ["Nb", 1.513, 12.809, 22.427], ["Nb", 5.326, 1.667, 22.427], ["Nb", 1.641, 5.381, 22.427], ["Nb", 5.198, 9.095, 22.427], ["Nb", 3.417, 10.983, 22.427], ["Nb", 6.975, 14.697, 22.427], ["Nb", 3.545, 3.555, 22.427], ["Nb", 7.103, 7.269, 22.427], ["Nb", 2.657, 0.754, 23.701], ["Nb", 6.214, 4.468, 23.701], ["Nb", 2.529, 8.182, 23.701], ["Nb", 6.087, 11.896, 23.701], ["Al", 0.622, 13.753, 25.019], ["Al", 4.436, 2.611, 25.019], ["Al", 0.75, 6.325, 25.019], ["Al", 4.308, 10.039, 25.019], ["Nb", 5.102, 14.728, 25.019], ["Nb", 1.672, 3.587, 25.019], ["Nb", 5.229, 7.3, 25.019], ["Nb", 1.544, 11.014, 25.019], ["Nb", 3.386, 12.778, 25.019], ["Nb", 7.2, 1.636, 25.019], ["Nb", 3.514, 5.35, 25.019], ["Nb", 7.072, 9.064, 25.019], ["Ru", 0.417, 1.413, 15.021], ["Ru", 6.484, 9.293, 15.009], ["Ru", 3.933, 10.214, 14.911], ["Ru", 5.425, 14.555, 15.001], ["Ru", 5.06, 2.306, 14.949], ["Ru", 4.729, 4.956, 15.075], ["Ru", 4.42, 7.619, 15.032], ["Ru", 0.745, 13.673, 14.924], ["Ru", 3.325, 12.805, 15.007], ["Ru", 2.526, 3.229, 15.025], ["Ru", 2.272, 5.922, 14.966], ["Ru", 1.357, 11.084, 15.01], ["Ru", 7.203, 0.003, 12.889], ["Ru", 6.738, 2.631, 12.881], ["Ru", 6.27, 5.233, 12.842], ["Ru", 5.864, 7.88, 12.892], ["Ru", 5.421, 10.504, 12.861], ["Ru", 4.888, 13.096, 12.9], ["Ru", 4.616, 0.862, 12.884], ["Ru", 4.141, 3.514, 12.908], ["Ru", 3.754, 6.137, 12.859], ["Ru", 3.274, 8.716, 12.874], ["Ru", 2.802, 11.366, 12.888], ["Ru", 2.324, 13.999, 12.882], ["Ru", 2.06, 1.74, 12.925], ["Ru", 1.586, 4.397, 12.891], ["Ru", 1.162, 7.006, 12.889], ["Ru", 0.729, 9.621, 12.88], ["Ru", 0.205, 12.204, 12.879], ["Ru", 0.764, 13.69, 10.759], ["Ru", 0.539, 1.454, 10.756], ["Ru", 0.072, 4.076, 10.773], ["Ru", 6.856, 6.699, 10.74], ["Ru", 6.4, 9.319, 10.745], ["Ru", 5.911, 11.951, 10.773], ["Ru", 5.431, 14.562, 10.752], ["Ru", 5.199, 2.33, 10.754], ["Ru", 4.733, 4.941, 10.75], ["Ru", 4.292, 7.576, 10.749], ["Ru", 3.821, 10.195, 10.753], ["Ru", 3.342, 12.819, 10.754], ["Ru", 3.104, 0.589, 10.786], ["Ru", 2.633, 3.198, 10.762], ["Ru", 2.184, 5.834, 10.746], ["Ru", 1.717, 8.452, 10.778], ["Ru", 1.252, 11.069, 10.748], ["Nb", 2.981, 0.619, 15.511], ["Nb", 7.158, 4.039, 15.206], ["Nb", 1.876, 8.463, 15.375], ["Nb", 5.977, 11.91, 15.554], ["Al", 4.301, 13.732, 17.287], ["Al", 1.034, 2.526, 17.306], ["Al", 4.293, 6.35, 17.263], ["Al", 0.528, 10.118, 17.296], ["Nb", 1.533, 12.838, 17.343], ["Nb", 5.506, 1.622, 17.342], ["Nb", 1.609, 5.349, 17.323], ["Nb", 5.054, 9.155, 17.319], ["Nb", 3.305, 11.005, 17.31], ["Nb", -0.187, 14.637, 17.296], ["Nb", 3.715, 3.532, 17.269], ["Nb", 7.017, 7.37, 17.367], ["Nb", 2.783, 0.711, 18.545], ["Nb", 6.283, 4.462, 18.326], ["Nb", 2.416, 8.215, 18.455], ["Nb", 6.034, 11.915, 18.567], ["Al", 0.639, 13.757, 19.891], ["Al", 4.49, 2.622, 19.857], ["Al", 0.733, 6.324, 19.86], ["Al", 4.263, 10.042, 19.878], ["Nb", 5.151, 14.717, 19.861], ["Nb", 1.728, 3.572, 19.836], ["Nb", 5.209, 7.265, 19.812], ["Nb", 1.531, 10.981, 19.862], ["Nb", 3.368, 12.808, 19.854], ["Nb", -0.004, 1.681, 19.838], ["Nb", 3.494, 5.378, 19.803], ["Nb", 7.018, 9.078, 19.839], ["Nb", 2.682, 0.762, 21.133], ["Nb", 6.226, 4.476, 21.089], ["Nb", 2.513, 8.176, 21.11], ["Nb", 6.083, 11.893, 21.143], ["Ru", 6.893, 6.644, 14.962]]}, "run_times": ["r²SCAN relaxation of a bulk crystal, in our DFT code (2 atoms): 7 s on 8 vCPUs (AMD EPYC).", "r²SCAN relaxation of a bulk crystal, in our DFT code (8 atoms): 6 s on 16 vCPUs (AMD EPYC).", "r²SCAN relaxation of the bulk crystals on their common plane lattice, in our DFT code (8 atoms): 56 s on 16 vCPUs (AMD EPYC).", "search for the stack's forms with the learned potentials PET-MAD-XS and PET-MAD, 2 runs (145 atoms): 1,496 to 1,663 s each on 16 vCPUs (AMD EPYC).", "r²SCAN relaxation of the stack, in our DFT code, 5 runs (144 to 145 atoms): 270 to 986 s each on 32 vCPUs (AMD EPYC, Intel Xeon).", "r²SCAN single point of a strained bulk crystal, in our DFT code (2 atoms): 52 s on 16 vCPUs (Intel Xeon).", "r²SCAN single point, in our DFT code, 2 runs (145 atoms): 124 to 148 s each on one H100.", "r²SCAN relaxation of one of the parted halves, in our DFT code, 3 runs (64 to 85 atoms): 186 to 406 s each on 16 vCPUs (Intel Xeon).", "r²SCAN single point, in our DFT code, 3 runs (64 to 85 atoms): 1,969 to 2,807 s each on 16 vCPUs (AMD EPYC, Intel Xeon).", "PBEsol relaxation of a bulk crystal, in our DFT code (2 atoms): 10 s on 8 vCPUs (AMD EPYC).", "PBEsol relaxation of a bulk crystal, in our DFT code (8 atoms): 8 s on 16 vCPUs (AMD EPYC).", "PBEsol single point, in our DFT code, 2 runs (64 to 85 atoms): 340 to 1,398 s each on 16 vCPUs (Intel Xeon).", "RPBE relaxation of a bulk crystal, in our DFT code (2 atoms): 7 s on 8 vCPUs (AMD EPYC).", "RPBE relaxation of a bulk crystal, in our DFT code (8 atoms): 9 s on 16 vCPUs (AMD EPYC).", "RPBE single point, in our DFT code, 2 runs (64 to 85 atoms): 709 to 2,476 s each on 16 vCPUs (Intel Xeon).", "PBEsol single point, in our DFT code (145 atoms): 32 s on one H100.", "RPBE single point, in our DFT code (145 atoms): 36 s on one H100.", "PBEsol single point of a strained bulk crystal, in our DFT code (2 atoms): 21 s on 16 vCPUs (AMD EPYC).", "RPBE single point of a strained bulk crystal, in our DFT code (2 atoms): 35 s on 16 vCPUs (Intel Xeon).", "r²SCAN transmission in our DFT code, 2 runs (326 atoms): 325 to 327 s each on one H100.", "PBEsol transmission in our DFT code (326 atoms): 265 s on one H100.", "LAK transmission in our DFT code (326 atoms): 442 s on one H100."]}